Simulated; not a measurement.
{"formula": "NaErS2", "space_group": "R-3m", "property": "relaxed structure and formation energy", "method": {"name": "r²SCAN", "program": "our DFT code", "known_error": "On compounds of trivalent lanthanides with 4f in the core in our tests, it missed measured volumes by 1.5% and five formation enthalpies by 0.1 eV per atom on average. Its competing phases and elements may have used one too. Put on one zero, their energies agreed within 0.13 meV per atom in nine of ten, but about one magnetic run in fifty ended in another state."}, "notes": ["A learned potential took the relaxation's first steps, and DFT finished it. No distortion of lower symmetry was looked for, except any that an order of spins or orbitals brings, so the crystal may be unstable against one.", "The hull is built from a list of measured and predicted phases of these elements, in the same method. Most of those were relaxed by a learned potential and then loosely by DFT, which in a few left the potential's cell as it was.", "Er is calculated as trivalent, with its 4f electrons held in the core, so their moment and levels are left out. Its PAW file is pslibrary's, regenerated with an added f projector that was set by agreement with VASP.", "The gap in r²SCAN is usually too narrow, but the 4f levels that are left out, above all Pr's and Tb's, can really lie inside a wide gap, and make the real one narrower still."], "values": {"formation_energy_eV_per_atom": -2.148, "energy_above_hull_meV_per_atom": 0, "band_gap_eV": 2.71, "gap_is_direct": false, "least_direct_gap_eV": 3.59, "density_g_per_cm3": 4.78, "volume_Å3_per_atom": 22.11, "magnetic_order_without_4f_moments": "none", "dimensions_of_bonding": 3, "is_polar": false, "nearest_neighbours_Å": {"Er–S": 2.72, "Na–S": 2.9}, "neighbours": {"Na": "6 S at 2.90 Å [NaS₆ octahedron, angles 85 to 95°]", "Er": "6 S at 2.72 Å [ErS₆ octahedron]", "S": "3 Er at 2.72 Å and 3 Na at 2.90 Å"}, "shortest_distances_of_other_pairs_Å": {"Na–Na": 3.93, "Er–Er": 3.93}, "lowest_mixture_of_other_formulas": [{"formula": "Er2S3", "space_group": "Ia-3", "share_of_atoms": 0.625, "formation_energy_eV_per_atom": -2.398, "structure_is_by_analogy": true}, {"formula": "Na2S", "space_group": "Fm-3m", "share_of_atoms": 0.375, "formation_energy_eV_per_atom": -1.274, "structure_is_from": "the Materials Project"}], "energy_above_that_mixture_meV_per_atom": -171}, "measured": ["Measured at 293 K: a = 3.933 Å and c = 19.800 Å (Schleid and Lissner, European Journal of Solid State and Inorganic Chemistry 30, 829, 1993; COD 4030530). The relaxed volume is the same. In the measured cell, the relaxed fractional coordinates put every atom within 0.01 Å of its measured place.", "Measured: volume 22.37 Å³/atom (diffraction).", "Measured: volume 22.11 Å³/atom (293 K, diffraction)."], "structure": {"cell": {"a": 3.931, "c": 19.821}, "sites": [["Na", "3a", 0, 0, 0], ["Er", "3b", 0, 0, 0.5], ["S", "6c", 0, 0, 0.2421]], "relaxed_in": "r²SCAN", "before_relaxation": {"source": "a measured one from the Crystallography Open Database", "space_group": "R-3m", "cell": {"a": 3.933, "c": 19.8}, "sites": [["Na", "3a", 0, 0, 0], ["Er", "3b", 0, 0, 0.5], ["S", "6c", 0, 0, 0.2426]]}}, "notes_on_the_results": {"notes": ["The formation energy is relative to bcc Na, hcp Er (with weak ferromagnetic 5d moments in r²SCAN; another order or stacking of that metal may lie slightly lower) and orthorhombic S₈.", "The Er₂S₃ in the mixture lies 11 meV per atom below a measured form, which is in space group P2_1/m (COD 1526828).", "Learned potentials relaxed some other structures of this formula and put them higher, and DFT didn't calculate them, so one may still be lower. The nearest is in space group I4_1/amd, and is estimated to lie about 40 meV per atom higher.", "The relaxed crystal is itself among the listed phases, one from the Materials Project, and the Materials Project or the COD lists a sample in its space group.", "Formation energies here have false steps from one lanthanide to the next. The energy above the hull mostly cancels these steps. These calculations overstate the lanthanides' contraction. In our r²SCAN tests against measured cells, insulators' volumes were typically 2% too large with Pr or Nd and 1 to 2% too small with Dy to Tm, against 0.5% too large with Y, La or Lu.", "No moments survive from a start with parallel spins.", "The band gap is indirect, from Γ to the zone-boundary point k = (0, 0.5, 1). The least direct gap lies at the zone-boundary point k = (0, 0.5, 1). Here k is in the reciprocal axes of the conventional cell."]}, "run_times": {"relaxation_and_ground_state": ["Our DFT code, r²SCAN single point, 2 runs (4 atoms): 5 s (108 k-points, spin-polarised) and 6 s (500 k-points) on 4 vCPUs (AMD EPYC).", "Our DFT code, r²SCAN relaxation (4 atoms, 108 k-points, 5 steps): 7 s on 4 vCPUs (AMD EPYC).", "Our DFT code, r²SCAN single point with band energies, 2 runs (4 atoms, 108 k-points): 5 s (bands at 8 k-points) and 7 s (bands at 88 k-points) on 4 vCPUs (AMD EPYC).", "Together these used 2.0 vCPU-minutes."]}}